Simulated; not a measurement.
{"formula": "RhPd5Sn2", "space_group": "Pbam", "property": "electric field gradients and quadrupole couplings", "method": {"name": "r²SCAN", "program": "our DFT code", "known_error": "In our tests on 74 crystals, 83 quadrupole couplings of various elements lay typically 10% from the measured ones, and within 25% four times in five, though small ones can be far off."}, "notes": ["The gradients are for atoms at rest. Vzz is the tensor's principal value of largest size. A coupling is the size of eQVzz/h, for the isotope's tabulated quadrupole moment Q (Stone, IAEA, INDC(NDS)-0833, 2021). A site's number counts its element's sites in the structure's order.", "Spin–orbit coupling is left out, which can move the gradients at and beside Sn. In our tests it moved some heavy elements' by next to nothing, and Bi's in Bi₂Se₃ by over half."], "caution": "Some of these results are doubtful; see the notes after them.", "values": {"sites": {"Rh": {"Vzz_1e21_V_per_m2": -4.85, "asymmetry": 0.5}, "Pd1": {"Vzz_1e21_V_per_m2": -6.27, "asymmetry": 0.12, "Vzz_axis": "at 45° to its shortest bond (to Pd)", "isotope": "105Pd", "quadrupole_coupling_size_MHz": 100, "highest_NQR_line_MHz": 29.9}, "Pd2": {"Vzz_1e21_V_per_m2": -6.57, "asymmetry": 0.01, "Vzz_axis": "at 45° to its shortest bond (to Pd)", "isotope": "105Pd", "quadrupole_coupling_size_MHz": 105, "highest_NQR_line_MHz": 31.5}, "Pd3": {"Vzz_1e21_V_per_m2": -5.61, "asymmetry": 0.28, "Vzz_axis": "along c", "isotope": "105Pd", "quadrupole_coupling_size_MHz": 89.6, "highest_NQR_line_MHz": 26.5}, "Sn": {"Vzz_1e21_V_per_m2": 1.84, "asymmetry": 0.11}}}, "structure": {"cell": {"a": 5.669, "b": 11.343, "c": 3.948}, "sites": [["Rh", "2a", 0, 0, 0], ["Pd", "2c", 0, 0.5, 0], ["Pd", "4g", 0.0096, 0.251, 0], ["Pd", "4h", 0.2464, 0.6259, 0.5], ["Sn", "4h", 0.2409, 0.878, 0.5]], "relaxed_in": "r²SCAN", "starting_structure": "a calculated one from the Alexandria database"}, "ground_state": {"method": "r²SCAN", "program": "our DFT code", "energy_above_hull_meV_per_atom": 43, "magnetic_order": "none"}, "notes_on_the_results": {"notes": ["By Löwdin's projections, Pd1's d orbitals hold 9.33 electrons, and dxy + dx²−y² − (dxz + dyz)/2 − dz² is −0.02, with z along the axis of Vzz; Pd2's d orbitals hold 9.35 electrons, and dxy + dx²−y² − (dxz + dyz)/2 − dz² is −0.03, with z along the axis of Vzz; Pd3's d orbitals hold 9.33 electrons, and dxy + dx²−y² − (dxz + dyz)/2 − dz² is −0.01, with z along the axis of Vzz. These counts move charge from anions to cations, so they compare only between sites with like neighbours, and to about 0.03 electron. A positive imbalance makes Vzz more positive, but uneven p orbitals, which aren't counted, often outweigh it.", "The gradient at Pd1, Pd2 and Pd3 is what is left of large parts that cancel. In our repeats of gradients over 0.3 × 10²¹ V/m² that passed our other checks, our DFT code's and VASP's sizes differed by over a quarter at 3 of 36 sites of Pd and 12 of 55 of Pt.", "At Rh and Sn, a coarser mesh of k-points may change the gradient by up to a quarter, or by 0.04 × 10²¹ V/m² where it is small."]}, "run_times": {"this_property": ["Our DFT code, r²SCAN single point with electric field gradients, 2 runs (16 atoms): 12 s (324 k-points) and 31 s (704 k-points) on 16 vCPUs (Intel Xeon).", "Our DFT code, r²SCAN single point (16 atoms, 324 k-points): 52 s on 16 vCPUs (Intel Xeon).", "Together these used 25 vCPU-minutes."]}}